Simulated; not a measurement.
{"formula": "IrSbTe", "space_group": "P2_13", "property": "point defect", "of": {"defect": "Br on Te's site"}, "method": {"name": "HSE06 supercell at one k-point, with the atoms held where r²SCAN left them after a search in PBEsol, and corrected for its size", "program": "VASP 6.6.1, with our DFT code for the band gap and the permittivities, and pydefect 0.10.1 for the correction", "known_error": "Twenty donors' levels were 0.13 eV from measured ones on average, but the eight deeper than 0.1 eV were 0.3 off and the worst 1.2."}, "notes": ["Charges from +1 to −1 were calculated, in a supercell of 48 atoms whose images lie 11.2 Å apart. There, at one mean-value k-point, away from Γ, VASP relaxed eight defect structures with PBEsol, and then, with r²SCAN, the best at each charge that the defect held. A relaxation stops, often at its first step in the second functional, once it is predicted to gain under 4 meV more in the first or 8 meV in the second, and that gain is counted. One that runs out of steps may have up to 50 meV left. The size correction (after Kumagai and Oba) uses a static permittivity of 23.", "Only the nearest neighbours are listed, so longer bonds may be left out.", "A shallow level's depth isn't the hybrid's own, since the model takes its mass and permittivity from the study in r²SCAN."], "caution": "Some of these results are doubtful; see the notes after them.", "values": {"host_band_gap_eV": 1.26, "stable_charges": [1, 0], "further_charges_may_be_stable": true, "transition_levels": [{"charges": "+1/0", "above_valence_band_eV": 1.23, "below_conduction_band_eV": 0.03, "kind": "shallow donor"}]}, "structure": {"cell": {"a": 6.448}, "sites": [["Ir", "4a", 0.0021, 0.0021, 0.0021], ["Sb", "4a", 0.6268, 0.6268, 0.6268], ["Te", "4a", 0.3749, 0.3749, 0.3749]], "relaxed_in": "r²SCAN", "starting_structure": "a calculated one from the Materials Project"}, "ground_state": {"method": "r²SCAN", "program": "our DFT code", "energy_above_hull_meV_per_atom": 0, "magnetic_order": "none"}, "notes_on_the_results": {"notes": ["VASP then ran HSE06 on two of the defect's structures and on the perfect cell, with the atoms held. Those are the states that were stable in r²SCAN or might become so, and the hybrid hasn't tested any other charge. The valence-band top is the perfect cell's highest level, moved by r²SCAN's step from its k-point to the true top, and the gap of 1.3 eV is HSE06's by our DFT code. These values leave out spin–orbit coupling, which narrows the ground state's gap by 0.03 eV.", "As the Fermi level rises through the gap, the defect's charge goes from +1 to 0. (+1/0) is shallow: no deeper state of its electron was found, and a hydrogen-like model with a calculated band mass of 1.1 free-electron masses binds it by roughly 0.028 eV. No negative state was found to be stable in the gap.", "Counting from the valence-band top, the study from r²SCAN's energies, in the same gap, has (+1/0) shallow, about 0.028 eV from the conduction-band bottom by a hydrogen-like model.", "At a charge of +1, it has 3 Ir at 2.70 to 2.72 Å and 1 Sb at 2.88 Å, where Te had 3 Ir at 2.69 Å and 1 Sb at 2.81 Å.", "In HSE06 some of the charge is in a band at a charge of 0, so that state is left out.", "This method can miss carriers that trap themselves on low-spin Co in its oxides, so it may miss one on Ir here, and a shallow level may in truth be deep. At a charge of −1 the extra electrons spread widely from each of the search's usual starting structures that settled in PBEsol, whose conduction band lies too low. So four distorted starting structures were relaxed again at a k-point where that band lies 0.11 eV higher. None gave a settled structure with those electrons localised in the gap. A DX centre isn't ruled out.", "These further numbers aren't settled. A state at a charge of 0 isn't counted, since some of the charge is in a band. If it is counted, then by HSE06's own states, at +1 and 0, (+1/0) lies 0.07 eV below the conduction-band bottom. The energy of so spread an electron depends on the cell. At its one k-point, the perfect crystal's lowest empty level lies 0.24 eV above the conduction-band bottom, and the electron gains up to 0.12 eV by exchange with itself.", "Another form of this crystal is 4 meV per atom lower, so this one may be unstable to a distortion that this supercell can't hold.", "The remaining notes are on the crystal's structure and ground state.", "Without spin–orbit coupling, a narrow gap in r²SCAN of a compound of Sb, Te, Hg or Tl can be too wide as well as too narrow."]}, "run_times": {"this_property": ["Our DFT code, r²SCAN single point (12 atoms, 32 k-points): 9 s on 4 vCPUs (AMD EPYC).", "Our DFT code, HSE06 single point with band energies (12 atoms, 54 k-points, bands at 3 k-points): 92 s on 16 vCPUs (AMD EPYC).", "Our DFT code, r²SCAN single point with band energies (12 atoms, 5×5×5 k-mesh, bands at 4 k-points): 13 s on 4 vCPUs (AMD EPYC).", "Our DFT code, r²SCAN DFPT Γ-point phonons, permittivity and Born charges with their ground state (12 atoms, 5×5×5 k-mesh, further k-points of its own for the field's response): 53 s on 16 vCPUs (AMD EPYC).", "pydefect, finite-size charge corrections, 8 runs: 2 to 3 s each on 4 vCPUs, summing to 22 s.", "Its runs, timed or not, include those on the perfect crystal, and the semilocal search for the defect's structures."]}}